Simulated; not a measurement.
{"formula": "LuCoC2", "space_group": "Amm2", "property": "relaxed structure and ground state", "method": {"name": "PBEsol", "program": "dft", "in_general": "The crystal is relaxed with density functional theory in a plane-wave PAW code, using PBEsol, a GGA functional, with spin. DFT starts from a learned potential's guess (PET-MAD or PET-OMat) where that lies near the starting structure, and from the starting structure too where the guess goes far. A few collinear magnetic orders are tried wherever a moment survives, and the relaxation keeps the starting symmetry unless such an order lowers it. All this is at 0 K, for perfectly ordered crystals, without zero-point energy, spin–orbit coupling, a Hubbard U or long-range dispersion forces."}, "values": {"volume_Å3_per_atom": 11.05, "density_g_per_cm3": 9.69, "formation_energy_eV_per_atom": -0.4, "band_gap_eV": 0.0, "magnetic_order": "none"}, "structure": {"cell": {"a": 3.395, "b": 4.443, "c": 5.86}, "sites": [["Lu", "2a", 0, 0, 0], ["Co", "2b", 0.5, 0, 0.3837], ["C", "4e", 0.5, 0.1554, 0.6947]], "relaxed_in": "PBEsol", "starting_structure": "a calculated one from the Materials Project", "before_relaxation": {"space_group": "Amm2", "cell": {"a": 3.413, "b": 4.445, "c": 5.909}, "sites": [["Lu", "2a", 0, 0, 0], ["Co", "2b", 0.5, 0, 0.3832], ["C", "4e", 0.5, 0.1548, 0.6931]]}}, "notes_on_the_results": {"notes": ["Relaxed LuCoC₂: space group Amm2, 4 atoms in the primitive cell, 11.05 Å³ per atom, 9.69 g/cm³", "Neighbours: Lu has 8 C (4 at 2.55 and 4 at 2.56 Å) and 6 Co (2 at 2.82 and 4 at 2.88 Å). Co has 4 C (2 at 1.89 and 2 at 1.95 Å) and 6 Lu (2 at 2.82 and 4 at 2.88 Å). C has 1 C at 1.38 Å, 2 Co at 1.89 and 1.95 Å and 4 Lu (2 at 2.55 and 2 at 2.56 Å). The shortest Lu–Lu distance is 3.39 Å and Co–Co 3.39 Å.", "Formation energy: −0.400 eV per atom, from hcp Lu (space group P6_3/mmc), ferromagnetic hcp Co (space group P6_3/mmc) and graphite (space group P6_3/mmc).", "Magnetism: no moments. No lower state came from starting with parallel or opposed spins.", "Band gap (PBEsol): none, so it is a metal. The density of states at the Fermi level, averaged over about 0.1 eV, is 0.42 per eV per atom."]}, "run_times": {"this_calculation": ["PBEsol single point, 12 runs: from 4 s (4 atoms, 672 k-points, light settings) to 13 s (8 atoms, 384 k-points, spin-polarised, light settings) on 4 vCPUs (AMD EPYC), summing to 88 s.", "PBEsol relaxation (4 atoms, 900 k-points, 6 steps): 9 s on 4 vCPUs (AMD EPYC).", "PBEsol relaxation (4 atoms, 4,950 k-points, 5 steps): 14 s on 16 vCPUs (Intel Xeon).", "PBEsol single point with band energies (4 atoms, 972 k-points, bands at 726 k-points): 14 s on 4 vCPUs (AMD EPYC).", "Together these used 11 vCPU-minutes."]}}